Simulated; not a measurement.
{"formula": "MnRuIr4", "space_group": "Pmmm", "property": "orbital make-up of the electronic states", "method": {"name": "r²SCAN, with Löwdin's projections of the states", "program": "our DFT code", "known_error": "In our tests on 61 crystals, our DFT code and VASP agreed within 0.05 eV on a centre and 1 point on a share nine times in ten, but another choice of orbitals often changes a share by 10 to 60% of itself, and typically moves a centre by 0.1 eV, or by 0.3 for an early metal's d and 0.7 for a metal's p."}, "notes": ["Our DFT code projects the states on free atoms' orbitals, made orthogonal by Löwdin's method, and our own script averages over energy, so counts and shares are approximate.", "A shell's centre is the mean energy of the middle 80% of its filled states, over all its element's atoms, and its marks are the means around their 10% and 90% points. Its count includes its share of the bonds, so a formally empty shell has one too.", "Energies are from the Fermi level, and states are counted down to −12 eV. A shell may have gaps between its marks, so its centre is a mean and needn't be a level. Weight in a distant band can pull a mark far out, and the centre too.", "Densities of states are of both spins, and are converged to about 5%, except beside narrow peaks and in dips. Those at the Fermi level are averaged over about 0.1 eV, so beside a steep edge they take in its tail.", "The rest of the states lies in shells that aren't named, such as most elements' outer s, or in no orbital, as between the atoms. Most metals' empty p shells aren't projected on, so their neighbours' counts and shares take in part of that weight.", "These states are calculated without spin–orbit coupling, which would split Ir 5d.", "The remaining notes are on the crystal's structure and ground state.", "r²SCAN can give a metal moments that are too large, or that the real one lacks, and can choose the wrong order."], "structure": {"cell": {"a": 2.707, "b": 3.799, "c": 8.108}, "sites": [["Mn", "1a", 0, 0, 0], ["Ru", "1h", 0.5, 0.5, 0.5], ["Ir", "2q", 0, 0, 0.3346], ["Ir", "2t", 0.5, 0.5, 0.1638]], "relaxed_in": "r²SCAN", "starting_structure": "a calculated one from the Alexandria database"}, "values": {"filled_shells": {"Mn 3d": {"electrons_per_atom": 5.6, "centre_eV": -3.05, "lower_mark_eV": -5.5, "upper_mark_eV": -1.0}, "Ru 4d": {"electrons_per_atom": 7.2, "centre_eV": -3.27, "lower_mark_eV": -6.5, "upper_mark_eV": -0.7}, "Ir 5d": {"electrons_per_atom": 7.9, "centre_eV": -3.81, "lower_mark_eV": -6.5, "upper_mark_eV": -0.9}}, "states_at_the_fermi_level_per_eV_per_atom": 0.89, "mean_states_per_eV_per_atom_in_ranges_from_the_fermi_level": {"−1.5 to 0 eV": 0.95, "−0.3 to 0 eV": 0.81, "0 to 0.3 eV": 0.92, "0 to 1.5 eV": 0.96}, "shares_at_the_fermi_level_percent": {"Ir 5d": 67, "Ru 4d": 17, "Mn 3d": 9, "the rest": 7}, "states_at_the_fermi_level_per_eV_per_atom_of_its_element": {"Mn 3d": 0.49, "Ru 4d": 0.89, "Ir 5d": 0.9}}, "ground_state": {"method": "r²SCAN", "program": "our DFT code", "energy_above_hull_meV_per_atom": 52, "magnetic_order": "antiferromagnetic"}, "notes_on_the_results": {"notes": ["Within 1.5 eV of the Fermi level the density of states, per eV and atom and averaged over about 0.1 eV, is highest (1.20) at +1.10 eV. Within 1.5 eV of the Fermi level it is lowest (0.79) at −0.35 eV."]}, "run_times": {"this_property": ["Our DFT code, r²SCAN single point with density of states (12 atoms, 441 k-points, 2,873-point k-mesh for the density of states, spin-polarised): 2.3 min on 16 vCPUs (Intel Xeon)."]}}